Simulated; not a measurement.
{"material": "amorphous Ge₃₄S₃₆Te₃₀", "family": "selector and phase-change alloys", "design": {"base": "Ge", "second": "Te", "second_percent": 30, "third": "S", "third_percent": 36, "fourth": null, "fourth_percent": 0}, "nominal_atomic_percent": {"Ge": 34.0, "S": 36.0, "Te": 30.0}, "method": "A learned potential (a NEP) cooled 6 melts of about 100 atoms (starting temperature 1200 K) at 0.7 K/ps, under 0.3 GPa, and another, PET-MAD, annealed them. r²SCAN+rVV10 then relaxed each glass's atoms and volume at 0 K. The melts were cooled under a load, which was chosen to bring six trial glasses near their measured densities. So fast a quench leaves more disorder than a real glass has, and the composition may really crystallise or unmix. VASP then calculated the cells in r²SCAN+rVV10 at one k-point, without spin. A cell counts as relaxed if no force is over 0.15 eV/Å. A learned potential proposes how the ions follow a strain or a field, and directions in which it slides are pinned. That can leave one cell's modulus a fifth too high. The moduli are Voigt's averages, an upper bound. Neighbours are counted within 0.4 Å of the sum of their covalent radii but not across four-membered rings, and their means are over the atoms. The mean bond length averages each kind of bond's median. The formation energy is from the elements' crystals and molecules, whose runs had their own cutoff and k-meshes, with no correction. The electrons' responses are plain r²SCAN's. The spectrum is of independent electrons on a finer mesh, with the empty bands raised by HSE06's shift. Tauc's line is fitted where α is 100,000 to 400,000 per cm. The index is at 1550 nm, from that spectrum alone. The index leaves out the defects' absorption, below the Tauc gap or under 0.25 eV in r²SCAN. A nearly gapless cell's index can be a fifth from the others'.", "check_against_measurements": {"summary": "Against measurements on chalcogenide films and glasses, this method's mean error, and its root-mean-square error in a change, were: density 3% low and 4% (32 cases, and 1 with no value); Young's modulus 14% low and 20% (32 cases); index 7% high and 11% (18 cases); dielectric constant κ 4% high and 24% (8 cases, and 2 with no value); Tauc gap 22% low and 29% (27 cases). Over amorphous materials of all sorts, they were 1% high and 2% for 50 bond lengths, and 1% high and 13% for 53 coordination numbers. Between like materials the Tauc gap did no better than predicting no change. There were too few cases to judge dielectric constant κ. No formation energy or thermal conductivity was compared.", "properties": {"density": {"bar": "met", "least_change_taken_as_resolved": "10%"}, "Young's modulus": {"bar": "missed, with an error in a change of 20%, against a bar of 13% and 44% for predicting no change", "least_change_taken_as_resolved": "22%"}, "refractive index": {"bar": "missed, with an error in a change of 11%, against a bar of 3.5% and 22% for predicting no change", "least_change_taken_as_resolved": "13%"}, "mean bond length": {"bar": "missed, with an error in a change of 2.7% among films, against a bar of 2% and 22% for predicting no change", "least_change_taken_as_resolved": "4%"}, "mean coordination number": {"bar": "missed, with an error in a change of 13% (15% among films), against a bar of 10% and 69% for predicting no change", "least_change_taken_as_resolved": "17%"}}, "failed": {"Tauc gap, between like materials": "an error in a change of 29%, against a bar of 9% and 24% for predicting no change"}}, "remarks": ["Tauc's line is fitted to the cells' mean r²SCAN spectrum of independent electrons, raised by that much, where α is 100,000 to 400,000 cm⁻¹."], "density_g_per_cm3": {"mean": 4.155, "standard_error": 0.021, "cells": 6}, "youngs_modulus_gpa": {"mean": 21.033, "standard_error": 1.061, "cells": 6}, "refractive_index": {"mean": 3.107, "standard_error": 0.074, "cells": 4}, "static_dielectric_constant": {"mean": 14.63, "standard_error": 1.162, "cells": 3}, "tauc_gap_ev": {"mean": 0.941, "standard_error": 0.083, "cells": 4}, "mean_coordination": {"mean": 2.713, "standard_error": 0.007, "cells": 6}, "mean_bond_length_angstrom": {"mean": 2.435, "standard_error": 0.003, "cells": 6}, "formation_energy_ev_per_atom": {"mean": -0.128, "standard_error": 0.002, "cells": 6}, "reuss_lower_bound_on_youngs_modulus_gpa": 18.863, "neighbours": {"Ge": {"Ge": {"number": 0.216, "median_distance_angstrom": 2.519}, "S": {"number": 2.127, "median_distance_angstrom": 2.245}, "Te": {"number": 1.466, "median_distance_angstrom": 2.638}}, "S": {"Ge": {"number": 2.009, "median_distance_angstrom": 2.245}}, "Te": {"Ge": {"number": 1.661, "median_distance_angstrom": 2.638}, "S": {"number": 0.022, "median_distance_angstrom": 2.616}, "Te": {"number": 0.611, "median_distance_angstrom": 2.786}}}, "spectrum": {"note": "Near and below the gap it includes the defect states that so fast a quench leaves.", "photon_energy_ev": [0.4, 0.9, 1.4, 1.9, 2.4, 2.9, 3.4, 3.9], "epsilon_2": [0.0, 1.096, 1.999, 4.41, 6.415, 7.195, 7.675, 7.769]}, "notes_on_the_results": {"remarks": ["Cell 2 gave no response to a field. The electrons didn't reach self-consistency.", "HSE06's highest filled and lowest empty levels at Γ, which may be a defect's, lie 1.17, 1.34, 0.67, 0.59 eV apart in the cells. It puts the six levels on each side of the gap 0.41 eV further apart, on average, than r²SCAN does.", "The cells' own indices are 3.046, 3.010, 3.319, 3.043, and those cells' mean density is 4.170 g/cm³."]}, "run_times": ["melt and quench on a learned NEP in LAMMPS, and an anneal on PET-MAD-S 1.6, 6 runs (100 atoms): 835 to 853 s each on 4 vCPUs (AMD EPYC).", "r²SCAN+rVV10 relaxation in VASP, 6 runs (100 atoms): 442 to 1,510 s each on 16 vCPUs (AMD EPYC, Intel Xeon).", "r²SCAN response to a field in VASP, 3 runs (100 atoms): 3,059 to 3,227 s each on 16 vCPUs (AMD EPYC).", "r²SCAN+rVV10 force constants in VASP, 3 runs (100 atoms): 547 to 999 s each on 16 vCPUs (AMD EPYC).", "r²SCAN+rVV10 elastic constants in VASP, 6 runs (100 atoms): 777 to 1,529 s each on 16 vCPUs (AMD EPYC, Intel Xeon).", "HSE06 levels in VASP, 4 runs (100 atoms): 144 to 217 s each on 16 vCPUs (AMD EPYC, Intel Xeon).", "r²SCAN optical spectrum in VASP, 4 runs (100 atoms): 581 to 873 s each on 16 vCPUs (AMD EPYC).", "r²SCAN response to a field in VASP, with no result: 4,694 s on 16 vCPUs (AMD EPYC)."]}